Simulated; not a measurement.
{"material": "amorphous As₃₂S₆₃Se₅", "family": "infrared chalcogenide glasses", "design": {"base": "S", "second": "As", "second_percent": 32, "third": "Se", "third_percent": 5, "fourth": null, "fourth_percent": 0}, "nominal_atomic_percent": {"As": 32.0, "S": 63.0, "Se": 5.0}, "method": "One cell of this glass, which learned potentials quenched from the melt and DFT then relaxed. One cell's values scatter about the glass's. The melts were cooled under a load, which was chosen to bring six trial glasses near their measured densities. So fast a quench leaves more disorder than a real glass has, and the composition may really crystallise or unmix. VASP then calculated the cells in r²SCAN+rVV10 at one k-point, without spin. A cell counts as relaxed if no force is over 0.15 eV/Å. A learned potential proposes how the ions follow a strain or a field, and directions in which it slides are pinned. That can leave one cell's modulus a fifth too high. The moduli are Voigt's averages, an upper bound. Neighbours are counted within 0.4 Å of the sum of their covalent radii but not across four-membered rings, and their means are over the atoms. The mean bond length averages each kind of bond's median. The formation energy is from the elements' crystals and molecules, whose runs had their own cutoff and k-meshes, with no correction. The electrons' responses are plain r²SCAN's. The spectrum is of independent electrons on a finer mesh, with the empty bands raised by HSE06's shift. Tauc's line is fitted where α is 100,000 to 400,000 per cm. The index is at 1550 nm, from that spectrum alone. The index leaves out the defects' absorption, below the Tauc gap or under 0.25 eV in r²SCAN. A nearly gapless cell's index can be a fifth from the others'.", "check_against_measurements": {"summary": "Against measurements on chalcogenide films and glasses, this method's mean error, and its root-mean-square error in a change, were: density 3% low and 4% (32 cases, and 1 with no value); Young's modulus 14% low and 20% (32 cases); index 7% high and 11% (18 cases); dielectric constant κ 4% high and 24% (8 cases, and 2 with no value); Tauc gap 22% low and 29% (27 cases). Over amorphous materials of all sorts, they were 1% high and 2% for 50 bond lengths, and 1% high and 13% for 53 coordination numbers. Between like materials the Tauc gap did no better than predicting no change. There were too few cases to judge dielectric constant κ. No formation energy or thermal conductivity was compared.", "properties": {"density": {"bar": "met", "least_change_taken_as_resolved": "10%"}, "Young's modulus": {"bar": "missed, with an error in a change of 20%, against a bar of 13% and 44% for predicting no change", "least_change_taken_as_resolved": "22%"}, "refractive index": {"bar": "missed, with an error in a change of 11%, against a bar of 3.5% and 22% for predicting no change", "least_change_taken_as_resolved": "13%"}, "mean bond length": {"bar": "missed, with an error in a change of 2.7% among films, against a bar of 2% and 22% for predicting no change", "least_change_taken_as_resolved": "4%"}, "mean coordination number": {"bar": "missed, with an error in a change of 13% (15% among films), against a bar of 10% and 69% for predicting no change", "least_change_taken_as_resolved": "17%"}}, "failed": {"Tauc gap, between like materials": "an error in a change of 29%, against a bar of 9% and 24% for predicting no change"}}, "atoms_in_the_cell": {"As": 32, "S": 63, "Se": 5}, "density_g_per_cm3": 2.977, "mean_coordination": 2.34, "mean_bond_length_angstrom": 2.26, "formation_energy_ev_per_atom": -0.035, "failures": ["It gave no elastic constants. They came out unstable, which this method's noise can cause."], "structure_from_the_learned_potential": {"cubic_cell_side_angstrom": 13.83, "positions_angstrom": {"As": [[0.955, 2.889, 6.988], [8.565, 6.369, 5.455], [12.567, 4.0, 9.576], [0.595, 12.023, 11.869], [13.408, 0.29, 3.136], [6.159, 9.845, 0.023], [8.32, 2.536, 7.696], [10.326, 4.806, 3.129], [8.449, 1.981, 13.211], [6.729, 12.614, 12.282], [5.059, 1.82, 2.503], [6.045, 3.366, 5.64], [3.501, 8.283, 10.944], [2.32, 1.851, 10.962], [9.256, 12.402, 1.436], [7.726, 0.218, 3.675], [10.922, 13.161, 7.329], [12.689, 6.435, 11.569], [0.837, 4.968, 2.174], [7.213, 9.16, 3.697], [2.211, 6.304, 6.181], [12.469, 11.839, 0.884], [2.027, 10.38, 3.156], [7.493, 11.21, 8.998], [13.434, 11.311, 6.907], [4.447, 10.758, 8.956], [5.236, 6.769, 13.538], [5.49, 1.85, 11.245], [1.69, 8.776, 8.126], [3.017, 3.593, 0.42], [4.103, 7.445, 3.306], [12.025, 0.647, 11.845]], "S": [[2.166, 10.782, 9.068], [11.323, 11.316, 6.081], [9.999, 10.502, 2.641], [11.358, 4.58, 6.232], [0.73, 12.426, 0.243], [6.942, 8.033, 12.767], [12.066, 6.186, 9.381], [10.144, 0.631, 10.495], [9.252, 3.967, 0.187], [4.133, 9.684, 3.637], [2.828, 1.629, 7.444], [1.078, 2.815, 1.367], [6.354, 7.181, 3.012], [4.241, 6.261, 11.536], [13.467, 0.569, 5.392], [6.067, 2.446, 7.713], [12.892, 5.812, 0.993], [11.53, 6.579, 2.27], [12.992, 11.93, 3.127], [9.72, 11.102, 9.36], [3.814, 0.663, 12.267], [12.868, 4.17, 11.816], [2.116, 4.144, 5.446], [2.399, 12.208, 4.477], [4.286, 6.778, 5.526], [7.298, 2.12, 2.413], [4.972, 11.158, 12.385], [8.966, 8.162, 10.226], [0.74, 9.115, 13.794], [0.927, 7.251, 4.43], [10.785, 6.533, 6.119], [0.796, 9.259, 4.798], [4.859, 8.565, 9.109], [12.876, 12.927, 8.42], [8.203, 11.055, 12.752], [9.215, 2.36, 11.033], [0.673, 9.701, 11.862], [8.318, 8.586, 5.616], [11.569, 1.079, 5.956], [7.686, 12.102, 6.877], [10.618, 6.592, 12.49], [5.702, 12.444, 6.445], [4.397, 3.97, 2.214], [2.155, 5.68, 0.458], [9.916, 9.153, 8.724], [2.332, 0.486, 9.036], [10.679, 3.294, 1.523], [7.505, 5.941, 7.493], [3.932, 3.311, 10.468], [8.303, 2.873, 5.452], [7.013, 13.114, 10.033], [8.694, 4.659, 8.499], [4.783, 10.643, 6.693], [7.09, 12.449, 2.14], [4.071, 8.554, 0.338], [9.899, 13.799, 3.152], [10.22, 8.484, 11.866], [11.095, 0.934, 13.767], [1.766, 7.301, 9.836], [8.813, 8.956, 2.067], [12.077, 4.022, 4.361], [4.905, 1.595, 4.748], [6.402, 3.154, 12.844]], "Se": [[2.017, 0.107, 3.184], [1.12, 4.091, 9.064], [12.041, 12.025, 11.687], [12.562, 9.395, 0.814], [13.177, 9.224, 8.165]]}}, "structure_relaxed_by_dft": {"cubic_cell_side_angstrom": 13.898, "positions_angstrom": {"As": [[1.632, 3.295, 6.282], [9.276, 6.28, 5.334], [12.704, 4.116, 8.771], [0.474, 11.975, 12.207], [13.527, 0.142, 3.584], [6.051, 9.391, 0.307], [7.71, 2.83, 7.917], [10.265, 4.489, 2.448], [7.798, 1.941, 12.886], [6.547, 12.575, 13.006], [4.98, 1.718, 2.614], [6.139, 3.656, 5.207], [3.616, 8.164, 10.995], [1.686, 1.469, 10.854], [9.115, 12.57, 1.507], [7.59, 0.213, 3.946], [10.826, 13.346, 7.582], [12.656, 6.175, 11.261], [0.735, 5.061, 1.989], [7.767, 9.122, 3.65], [3.169, 6.675, 6.527], [12.846, 11.739, 1.362], [2.421, 10.541, 3.37], [7.275, 11.667, 9.513], [13.352, 11.435, 7.328], [4.321, 10.855, 9.084], [5.401, 6.344, 13.431], [4.813, 1.959, 10.449], [1.506, 8.801, 8.363], [2.766, 3.168, 0.41], [4.611, 7.595, 3.57], [11.591, 0.221, 12.527]], "S": [[2.04, 10.806, 9.29], [11.279, 11.502, 6.368], [10.198, 10.793, 2.52], [11.673, 4.122, 5.405], [0.97, 12.365, 0.457], [7.157, 7.744, 13.105], [12.062, 6.274, 9.065], [10.106, 0.496, 10.805], [8.375, 3.977, 13.793], [4.634, 9.88, 3.421], [2.867, 1.739, 7.546], [0.85, 2.796, 1.62], [6.799, 7.24, 2.909], [4.538, 6.14, 11.326], [13.63, 0.48, 5.827], [5.742, 3.839, 7.445], [12.891, 5.725, 0.678], [11.43, 6.411, 1.907], [13.435, 11.802, 3.569], [9.522, 11.391, 9.754], [3.558, 0.173, 11.114], [13.092, 3.927, 11.026], [3.169, 4.718, 5.335], [2.86, 12.507, 4.486], [5.145, 7.434, 5.773], [7.235, 2.058, 2.584], [5.247, 10.773, 12.53], [8.826, 8.356, 10.438], [0.973, 9.137, 0.195], [1.724, 7.576, 4.917], [11.549, 6.142, 5.675], [1.62, 9.576, 5.312], [4.791, 8.642, 9.088], [12.598, 12.93, 8.903], [8.507, 11.483, 13.379], [9.38, 2.344, 11.209], [0.661, 9.654, 12.171], [9.085, 8.518, 5.405], [11.752, 1.112, 6.275], [7.426, 12.838, 7.561], [10.549, 6.179, 12.178], [5.436, 12.981, 7.038], [4.319, 3.781, 2.005], [2.088, 5.311, 0.117], [9.595, 9.503, 8.939], [1.255, 1.085, 8.591], [10.346, 3.608, 0.364], [8.432, 6.253, 7.491], [2.98, 3.299, 10.727], [8.196, 2.721, 5.698], [6.873, 13.418, 10.906], [9.066, 4.618, 8.484], [4.762, 11.065, 6.852], [7.025, 12.533, 2.318], [4.188, 8.072, 0.382], [9.743, 13.877, 3.489], [10.294, 8.182, 11.91], [10.397, 0.369, 0.54], [1.731, 7.283, 10.065], [9.28, 9.119, 1.9], [12.135, 3.596, 3.449], [4.789, 1.831, 4.869], [5.794, 2.884, 12.342]], "Se": [[2.057, 0.258, 3.275], [0.99, 4.846, 7.971], [11.931, 11.766, 12.277], [12.923, 9.289, 1.209], [13.039, 9.282, 8.438]]}}, "run_times": ["melt and quench on a learned NEP in LAMMPS, and an anneal on PET-MAD-S 1.6, 6 runs (100 atoms): 722 to 1,565 s each on 4 vCPUs (AMD EPYC, Intel Xeon).", "r²SCAN+rVV10 relaxation in VASP, 6 runs (100 atoms): 916 to 4,381 s each on 16 vCPUs (AMD EPYC, Intel Xeon).", "r²SCAN response to a field in VASP, 3 runs (100 atoms): 852 to 4,951 s each on 16 vCPUs (AMD EPYC, Intel Xeon).", "r²SCAN+rVV10 force constants in VASP, 2 runs (100 atoms): 557 to 943 s each on 16 vCPUs (AMD EPYC).", "r²SCAN+rVV10 elastic constants in VASP, 4 runs (100 atoms): 800 to 2,419 s each on 16 vCPUs (AMD EPYC, Intel Xeon).", "HSE06 levels in VASP, 4 runs (100 atoms): 175 to 1,424 s each on 16 vCPUs (AMD EPYC, Intel Xeon).", "r²SCAN optical spectrum in VASP, 4 runs (100 atoms): 330 to 988 s each on 16 vCPUs (AMD EPYC, Intel Xeon).", "r²SCAN+rVV10 force constants in VASP, with no result: 273 s on 16 vCPUs (AMD EPYC).", "r²SCAN+rVV10 elastic constants in VASP, with no result, 2 runs: 800 to 1,642 s each on 16 vCPUs (AMD EPYC, Intel Xeon).", "r²SCAN response to a field in VASP, with no result: 125 s on 16 vCPUs (AMD EPYC)."]}